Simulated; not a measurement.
{"formula": "LaY2Al", "space_group": "Amm2", "property": "relaxed structure and formation energy", "method": {"name": "r²SCAN", "program": "dft", "known_error": "On alloys and other crystals with few anions or none in our tests, it missed measured formation enthalpies by 0.05 eV per atom and volumes by 1.5% on average. Its competing phases and elements may have used any of our builds. Put on one zero, their energies agreed within 0.13 meV per atom in nine of ten, but about one magnetic run in fifty ended in another state."}, "notes": ["A learned potential took the relaxation's first steps, and DFT finished it. No distortion of lower symmetry was looked for, except any that an order of spins or orbitals brings, so the crystal may be unstable against one.", "The hull is built from a list of measured and predicted phases of these elements, in the same method. Most of those were relaxed by a learned potential and then loosely by DFT, which in a few left the potential's cell as it was.", "In our tests the cohesive energies of 22 transition metals missed by 0.4 eV per atom on average, and a compound carries its elements' errors in proportion.", "The states at the Fermi level are averaged over about 0.1 eV.", "A label such as Y1 counts that element's sites, in the structure's order.", "The formation energy is relative to double hcp La, hcp Y (ferromagnetic in r²SCAN, unlike the real metal; the moments lower that metal by about 40 meV per Y atom) and fcc Al."], "caution": "Some of these results are doubtful; see the notes after them.", "structure": {"cell": {"a": 5.372, "b": 6.942, "c": 12.246}, "sites": [["La", "4d", 0, 0.2198, 0], ["Y", "2a", 0, 0, 0.2405], ["Y", "2b", 0.5, 0, 0.5934], ["Y", "4e", 0.5, 0.2352, 0.8316], ["Al", "2a", 0, 0, 0.7471], ["Al", "2b", 0.5, 0, 0.0948]], "relaxed_in": "r²SCAN", "before_relaxation": {"source": "a calculated one from the Alexandria database", "space_group": "Amm2", "cell": {"a": 5.371, "b": 6.964, "c": 12.183}, "sites": [["La", "4d", 0, 0.2225, 0], ["Y", "2a", 0, 0, 0.2401], ["Y", "2b", 0.5, 0, 0.59], ["Y", "4e", 0.5, 0.2362, 0.8283], ["Al", "2a", 0, 0, 0.7459], ["Al", "2b", 0.5, 0, 0.0916]]}}, "values": {"formation_energy_eV_per_atom": -0.201, "energy_above_hull_meV_per_atom": 53, "cohesive_energy_eV_per_atom": 4.14, "band_gap_eV": 0.0, "states_at_fermi_level_per_eV_per_atom": 1.05, "unenhanced_sommerfeld_coefficient_mJ_per_K2_per_mol_of_atoms": 2.47, "density_g_per_cm3": 5.0, "volume_Å3_per_atom": 28.54, "magnetic_order": "ferromagnetic", "kind_of_order_is_decided_in_this_method": false, "net_moment_μB_per_formula_unit": 0.26, "dimensions_of_bonding": 3, "is_polar": true, "nearest_neighbours_Å": {"La–La": 3.05, "Y–Al": 3.22, "Y–Y": 3.27}, "neighbours": {"La": "2 La at 3.05 and 3.89 Å, 4 Al (2 at 3.30, 1 at 3.45 and 1 at 3.60 Å) and 6 Y at 3.32 to 3.73 Å [anticuboctahedron]", "Y1": "4 Al (2 at 3.22 and 2 at 3.47 Å), 4 La (2 at 3.32 and 2 at 3.73 Å) and 4 Y at 3.44 Å [anticuboctahedron]", "Y2": "4 Al (2 at 3.28 and 2 at 3.47 Å), 4 Y (2 at 3.34 and 2 at 3.70 Å) and 4 La at 3.51 Å [anticuboctahedron]", "Y3": "6 Y at 3.27 to 3.70 Å, 4 Al (2 at 3.31, 1 at 3.43 and 1 at 3.61 Å) and 2 La at 3.39 Å [anticuboctahedron]", "Al1": "8 Y (2 at 3.28, 4 at 3.31 and 2 at 3.47 Å) and 4 La (2 at 3.45 and 2 at 3.60 Å) [anticuboctahedron]", "Al2": "8 Y at 3.22 to 3.61 Å and 4 La at 3.30 Å [anticuboctahedron]"}, "lowest_mixture_of_other_formulas": [{"formula": "Y2Al", "space_group": "Pnma", "share_of_atoms": 0.5, "formation_energy_eV_per_atom": -0.336, "structure_is_from": "the Materials Project"}, {"formula": "La3Al", "space_group": "P6_3/mmc", "share_of_atoms": 0.333, "formation_energy_eV_per_atom": -0.259, "structure_is_from": "the Materials Project"}, {"formula": "Y", "share_of_atoms": 0.167}], "energy_above_that_mixture_meV_per_atom": 53}, "notes_on_the_results": {"notes": ["Another structure of this formula, one from Alexandria in space group P4/mmm, lies 8 meV per atom below the crystal. That structure has a formation energy of −0.209 eV per atom and 29.4 Å³ per atom, and is listed with 4 atoms in its primitive cell. On its own mesh of k-points, that structure's gap is zero in r²SCAN.", "The magnetic order is undecided, since the lowest states are too close to rank with confidence. DFT often gives a metal weak moments that the real one lacks, so this one's may not be real."]}, "run_times": {"relaxation_and_ground_state": ["The learned potential PET-MAD, first guess at the structure, which DFT may not use (8 atoms): 12 s on 4 vCPUs (Intel Xeon).", "r²SCAN single point, 9 runs (8 atoms): from 13 s (175 k-points, light settings) to 46 s (175 k-points, spin-polarised, light settings) on 4 vCPUs (Intel Xeon), summing to 5.1 min.", "r²SCAN single point, 2 runs (8 atoms, spin-polarised): 20 s (175 k-points, light settings) and 29 s (441 k-points) on 16 vCPUs (Intel Xeon).", "r²SCAN relaxation, 2 runs (8 atoms): 12 s (441 k-points, 4 steps) and 30 s (200 k-points, spin-polarised, 6 steps) on 16 vCPUs (Intel Xeon).", "r²SCAN single point with band energies (8 atoms, 441 k-points, bands at 173 k-points, spin-polarised): 53 s on 16 vCPUs (Intel Xeon).", "Together these used 60 vCPU-minutes."]}}